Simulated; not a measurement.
{"formula": "Y2FeCo3Si4", "space_group": "P-4m2", "property": "magnetic ground state among collinear orders", "method": {"name": "r²SCAN", "program": "dft", "known_error": "On metals of V to Ni other than oxides and halides in our tests, it told rightly whether a magnet has a net moment or is an antiferromagnet in 82 of 96, made strong magnets' net moments 14% too large on average, and gave moments to 13 of 22 that have no magnetic order. Its competing phases and elements may have used any of our builds. Put on one zero, their energies agreed within 0.13 meV per atom in nine of ten, but about one magnetic run in fifty ended in another state."}, "notes": ["r²SCAN puts the magnetic metals Cr, Fe and Co too low in energy beside many of their compounds, so one that has been made can seem unstable, most of all where that element is among its competing phases.", "This is the lowest state found from 11 collinear starts."], "values": {"magnetic_order": "none", "kind_of_order_is_decided_in_this_method": true, "net_moment_μB_per_formula_unit": 0.0}, "structure": {"cell": {"a": 3.881, "c": 9.635}, "sites": [["Y", "2g", 0, 0.5, 0.2472], ["Fe", "1a", 0, 0, 0], ["Co", "1b", 0.5, 0.5, 0], ["Co", "1c", 0.5, 0.5, 0.5], ["Co", "1d", 0, 0, 0.5], ["Si", "2g", 0, 0.5, 0.6205], ["Si", "2g", 0, 0.5, 0.8836]], "relaxed_in": "r²SCAN", "starting_structure": "a guess, made by putting other elements into another crystal's structure, and relaxing or resizing it with learned potentials"}, "ground_state": {"method": "r²SCAN", "program": "dft", "energy_above_hull_meV_per_atom": 10}}